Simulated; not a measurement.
{"formula": "Dy3CuSnS7", "space_group": "P6_3", "property": "refractive index and optical absorption", "method": {"name": "r²SCAN by independent particles, moved to HSE06's gap, without excitons, local fields, phonons or spin–orbit coupling", "program": "our DFT code"}, "notes": ["The 4f electrons of Dy are held in the core, so every transition from or to them is missing, and the real crystal can absorb light below these onsets.", "The onsets share the error of HSE06's gap. In our tests on 80 compounds of Cu or Ag, HSE06 missed the measured gap by 0.35 eV on average, and was usually too narrow.", "Coordinates of k are in the reciprocal axes of the conventional cell.", "The remaining notes are on the crystal's structure and ground state.", "Dy is calculated as trivalent, with its 4f electrons held in the core, so their moment and levels are left out. Its PAW file is pslibrary's, regenerated with an added f projector that was set by agreement with VASP.", "r²SCAN puts Cu's and Ag's filled d levels too high, so such a compound's gap is typically 0.6 to 1.1 eV too narrow, and can close.", "The ground state's values with spin–orbit coupling are our DFT code's without it, plus the changes that VASP finds in r²SCAN, since our DFT code can't add it with our PAW files that hold 4f electrons in the core."], "structure": {"cell": {"a": 9.712, "c": 6.245}, "sites": [["Dy", "6c", 0.1532, 0.3602, 0], ["Cu", "2a", 0, 0, 0.1158], ["Sn", "2b", "1/3", "2/3", 0.4348], ["S", "2b", "1/3", "2/3", 0.8162], ["S", "6c", 0.0825, 0.5607, 0.2544], ["S", "6c", 0.1165, 0.2613, 0.5823]], "relaxed_in": "r²SCAN", "starting_structure": "a calculated one from the Materials Project"}, "values": {"refractive_index_at_long_wavelengths": 2.6, "electronic_permittivity": 6.77, "refractive_index_at_589_nm": 2.78, "refractive_index_at_589_nm_by_polarisation": {"across c": 2.79, "along c": 2.76}, "birefringence_at_long_wavelengths": 0.018, "birefringence_at_589_nm": 0.034, "abbe_number": null, "onset_of_direct_absorption_at_1_per_μm_eV": 2.76, "onset_above_band_gap_eV": 0.23, "onset_of_direct_absorption_at_10_per_μm_eV": 3.2, "direct_absorption_at_589_nm_per_μm": 0, "efficiency_of_an_ideal_solar_cell_0.5_μm_thick_by_direct_absorption_percent": 7.4}, "ground_state": {"method": "r²SCAN", "program": "our DFT code", "energy_above_hull_meV_per_atom": 11, "magnetic_order_without_4f_moments": "none"}, "notes_on_the_results": {"notes": ["Every transition is moved up by 0.70 eV, which makes the least direct gap 2.53 eV, as in HSE06. That is also its band gap.", "The transition across r²SCAN's least direct gap, at a point near k = (0, 0, 0.35), is forbidden or nearly so: its Kane energy 2|p|²/m is under 0.01 eV. The first transition at that point whose mean Kane energy is 1 eV or more lies 1.39 eV higher.", "Some polarisation reaches 1 per μm at 2.73 eV, and at 2.94 eV all of them do, a spread of 0.21 eV. By axis, it is first reached at 2.73 eV across c and 2.94 eV along c.", "Up to 10 eV, the mean ε₂, smoothed, has peaks of 1.8 at 3.3 eV, 8.9 at 4.4 eV and 10 at 6.5 eV.", "The mean index rises by 0.1778 from 656 to 486 nm, for an Abbe number of 10.0, which doesn't count, since the crystal absorbs at or near those wavelengths.", "Sunlight (AM1.5G) offers 5.8 mA/cm² above the band gap of 2.53 eV, of which a film 500 nm thick on a mirror, with no reflection at its front, absorbs 3.6. With only the radiative loss of a perfect absorber with that gap, a film's efficiency would be 7.4%."], "on_the_method": {"known_error": "We have no test with 4f electrons held in the core, and in our tests on 54 other crystals with direct gaps over 1.2 eV, it missed the refractive index measured below the gap by 3% on average."}}, "run_times": {"this_property": ["Our DFT code, HSE06 single point with band energies (24 atoms, 36 k-points, bands at 3 k-points): 6.1 min on 16 vCPUs (AMD EPYC).", "Our DFT code, r²SCAN single point with independent-particle optics, 2 runs (24 atoms, 45 k-points): 51 s (1 k-point for the optics, 70 empty bands) and 15 min (127 empty bands) on 4 vCPUs (AMD EPYC).", "Together these used 2.7 vCPU-hours."]}}